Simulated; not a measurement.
{"formula": "MnTiF6·6H2O", "space_group": "R-3", "property": "magnetic ordering temperature, exchange couplings and magnons", "method": {"name": "r²SCAN+U+rVV10 (U = 1.7 eV on Mn and 1.4 eV on Ti) fit to collinear orders' energies, with a classical Monte Carlo", "program": "The DFT code and UppASD 6.0.2", "known_error": "On oxides and fluorides with a U it was mostly too low, and came within a quarter of the measured ordering temperature for 7 of 9 in our first test but only 1 of 11 in a second, where it gave 0.1 to 2 times the measured one, and it was far too high for a ferromagnetic iodide."}, "notes": ["These values belong to the calculated collinear order, which may well not be the real one, and another order would have others.", "The couplings are from the energies of collinear orders, with the relaxed crystal held. 6 runs were made, in cells of up to 52 atoms. The k-meshes have 20 to 27 points.", "The Curie–Weiss temperature is much rougher than an ordering temperature, and can have the wrong sign where couplings compete.", "A coupling's neighbours are the number of such pairs that an atom of its first site has, on average.", "With the same couplings, quantum spins S would have mean-field and Curie–Weiss temperatures (S + 1)/S times as large as these classical ones.", "With a U the couplings and magnons may still be too strong. Classical spins order too low, which can hide that in the temperature.", "The remaining notes are on the crystal's structure and ground state.", "In our tests on oxides of divalent Mn or Ni, the gap in r²SCAN with a U was mostly too narrow, by up to 1.8 eV.", "r²SCAN+U+rVV10 can choose the wrong magnetic order, or give one to a crystal that really has none."], "caution": "The crystal's structure or ground state is in some doubt; see the notes after the results.", "structure": {"cell": {"a": 9.576, "c": 9.806}, "sites": [["Mn", "3a", 0, 0, 0], ["Ti", "3b", 0, 0, 0.5], ["O", "18f", -0.0007, 0.1855, 0.1259], ["H", "18f", -0.0356, 0.1658, 0.2205], ["H", "18f", 0.0376, 0.4587, 0.7835], ["F", "18f", 0.0942, 0.9091, 0.6097]], "relaxed_in": "r²SCAN+U+rVV10 (U = 1.7 eV on Mn and 1.4 eV on Ti)", "starting_structure": "a measured one from the Crystallography Open Database"}, "values": {"curie_temperature_K": 0.41, "mean_field_temperature_K": 0.57, "curie_weiss_temperature_K": 0.57, "model_keeps_the_order": true, "magnon_bandwidth_meV": 0.12, "spin_wave_stiffness_meV_Å2": 0.4, "exchange_stiffness_pJ_per_m": 0.0, "mean_spins_with_what_they_induce_μB": {"Mn": 5.0}, "chief_couplings": [{"pair": "Mn–Mn", "distance_Å": 6.42, "neighbours": 6, "J_meV": 0.02}, {"pair": "Mn–Mn", "distance_Å": 8.56, "neighbours": 6, "J_meV": 0.0}]}, "ground_state": {"method": "r²SCAN+U+rVV10", "program": "dft", "energy_above_hull_meV_per_atom": 0, "magnetic_order": "ferromagnetic", "kind_of_order_is_decided_in_this_method": false}, "notes_on_the_results": {"notes": ["They are fitted to E = −Σ J e·e over pairs of unit vectors, so a positive J favours parallel spins. There are 2 couplings, out to 8.6 Å, which take in those of longer bonds. The fit misses the energies by 0.00 meV per spin, where those energies span 0.15 meV per spin.", "All of one atom's couplings add up to: Mn +0.15 meV.", "In the model this order is stable against every small turn, so no spiral, canting or other order lies lower.", "The magnons are from linear spin-wave theory without anisotropy. Their stiffness is the geometric mean of three principal values that run from 0.33 to 0.45 meV Å².", "The remaining notes are on the crystal's structure and ground state.", "The crystal's relaxation moved far from the starting structure.", "Its volume ends 5% smaller than in the measured structure from which it began. The calculation leaves out thermal and zero-point expansion.", "The magnetic order is undecided, since the lowest states are too close to rank with confidence."]}, "run_times": {"this_property": ["r²SCAN+U+rVV10 single point, 6 runs (52 atoms, spin-polarised): from 12 s (24 k-points) to 32 s (20 k-points) on 16 vCPUs, summing to 2.2 min.", "UppASD, classical Heisenberg Monte Carlo temperature scan with the model's ground state and spin waves (1 spin and 6 couplings per cell, supercells of some thousands of spins): 17 s on 16 vCPUs (Intel Xeon).", "Together these used 40 vCPU-minutes."]}}